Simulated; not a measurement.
{"property": "hyperfine couplings of a paramagnetic defect, as ESR and ENDOR would see them", "host": "monoclinic HfO₂", "formula": "HfO2", "defect": "Lu on a site of Hf next to Y on a site of Hf", "symbol": "Lu_Hf–Y_Hf", "charge": -1, "spin_S": "1/2", "method": "Every coupling is calculated by DFT, and not measured, in the plane-wave PAW program VASP 6.6.1 (a patched build), with the tensors as in Szász, Hornos, Marsman and Gali (Phys. Rev. B 88, 075202). Each is under its method's name: the screened hybrid HSE06; DD-PBE0, an unscreened hybrid with a share of 1/ε∞ = 0.22 of exact exchange (with ε∞ from r²SCAN in our DFT code); the meta-GGA r²SCAN; or the GGA PBEsol. With less exact exchange a trapped carrier tends to spread further. The cell has 144 sites, on r²SCAN's lattice from our DFT code, with the Γ point alone, a cutoff of 400 eV and the PAW files Hf_sv, Lu, O and Y_sv. The starting structure and the spin came from an earlier search over sites, shapes and spins, in r²SCAN and HSE06 in our DFT code. HSE06 relaxed it at that spin, aiming at forces under 0.05 eV/Å. Each method was then made self-consistent at that one structure and spin, from HSE06's orbitals. The contact term includes VASP's perturbative term for the core's polarisation at O, which VASP finds with a GGA's potential in every method. It leaves out the frozen core's polarisation at Hf, Lu and Y. No quadrupole coupling is given for Lu and Hf, as the field gradient there depends too much on the PAW file or on spin–orbit coupling. The calculation is scalar-relativistic, with no spin–orbit coupling, and so has no g shift and no orbital term. It has no vibrations either. Nuclear spins, moments and abundances are from EasySpin's table, after Stone (IAEA INDC(NDS)-0658 and 0650).", "lab_check": "For nuclei other than transition-metal guests' own, the method passed its check against 73 measured couplings of 45 centres: HSE06's median error in a coupling's size was 7%, with 65 within 30%. DD-PBE0's was 7%, r²SCAN's 10% and PBEsol's 19%. HSE06's median error in 16 measured quadrupole couplings' sizes was 8%, and 58 of 71 centres had the point group of their source's model. Signs weren't checked, and many of the measured values were read from abstracts or from others' tables. Another 8 measured centres have no finished calculation.", "known_error": "In tests in HSE06 on a few centres, the largest coupling of the atom with the most spin changed by up to 7% in a cell twice as large (5 centres, in SiC, AlN, Si₃N₄ and HfO₂), by up to 3% with a higher cutoff and finer grids (9 centres), and by under 1% when relaxed further (10). In the first two of those tests, weaker couplings changed by up to 11% and 6%. All of those were at the Γ point. For five more centres in smaller cells of InGaZnO₄, In₂O₃ and ZnO, three of them at a mean-value point, the higher cutoff and finer grids changed none by over 4%. In narrower gaps the spin reaches further, and the errors are larger: for Se⁺ in Si, in PBEsol, 512 sites on a mesh changed the nearest Si's coupling by about 20%, and a weaker one by over a factor of two. Each PAW file was tested on a few small radicals or free ions, against all-electron X2C in PySCF in the same functional, with the coupling's operator by our own code. Each isotope below has VASP's error in a for the worst test with s-like spin, and for the worst with pure p or d spin, whose a comes from polarisation alone, where there was such a test. Those errors are percentages of the all-electron HSE06 value, and a positive one lies on the side away from zero. With p or d spin, much of r²SCAN's and PBEsol's difference from HSE06 in a is this error in the core's treatment, so b and the atoms' spins compare the functionals more fairly. The field gradients weren't tested in that way. Quadrupole couplings of B, Zn, Ga, Ge and In may be somewhat off. Searching 61 defects again, with three times the random moves, found a lower state at 7 of their 183 stable charges (4%).", "definitions": "Couplings are for H = S·A·I, with the state's whole spin S, and include the sign of the isotope's magnetic moment. The isotropic part a is the contact term. The axial part b is half of the dipolar principal value of largest size, so an axial tensor has a + 2b along its axis and a − b across it. At g = 2, 28.0 MHz splits a line by 1 mT. Vzz is the electric field gradient's principal value of largest size, and η is |Vxx − Vyy|/|Vzz|. In the methods other than HSE06, b and Vzz are from the principal values whose axes lie nearest to HSE06's. An atom's spin is the net spin, in electrons, of all the space that is nearer to it than to any other atom, so a vacancy's is shared among its neighbours. The parts by angular momentum are those within its PAW sphere, which misses much of a diffuse orbital and can take in some of a neighbour's. Places are in Å from the defect's middle. They and the axes are in the Cartesian frame of the primitive cell below. A small v is a vacancy.", "notes": ["In the search this charge was never the lowest, at any Fermi level in the gap, so it would be seen only out of equilibrium, as after light or irradiation."], "structure_in_HSE06": {"in_words": "One Lu lies on a 7-fold site of Hf, with 7 O at 2.16 to 2.29 Å. One Y lies on a 7-fold site of Hf, with 7 O at 2.17 to 2.34 Å. Those two atoms are 3.59 Å apart.", "atoms_as_element_x_y_z_spin": ["Lu -0.26 -1.16 1.35 0.00", "Y 0.26 1.16 -1.35 -0.01", "O 1.66 -2.11 1.58 0.03", "O 1.45 -0.53 -2.00 0.02", "O 2.13 2.23 -0.96 0.00", "O -0.46 2.65 -2.80 0.00", "O -0.88 -2.64 -0.16 0.00", "O -1.34 -2.69 2.55 0.00", "O 1.12 0.48 0.72 0.83", "O 0.57 -0.41 3.30 0.01", "O -1.83 0.09 2.38 0.00", "O -1.39 -0.04 -0.30 0.00", "O -0.89 2.70 -0.07 0.00", "O -0.91 0.01 -3.01 0.00"]}, "spin_on_all_atoms_by_element": {"HSE06": {"Hf": -0.02, "Lu": 0.0, "O": 1.03, "Y": -0.01}, "DD-PBE0": {"Hf": -0.02, "Lu": 0.0, "O": 1.03, "Y": -0.01}, "r²SCAN": {"Hf": -0.03, "Lu": 0.01, "O": 1.02, "Y": -0.01}, "PBEsol": {"Hf": -0.03, "Lu": 0.01, "O": 1.02, "Y": -0.01}}, "isotopes": {"¹⁷⁵Lu": {"I": "7/2", "γ/2π_MHz/T": 4.862, "Q_barn": 3.49, "natural_abundance_percent": 97.41, "tests_on_radicals": {"with pure d spin": "none", "with s-like spin": {"all_electron_a_in_HSE06_MHz": 5765, "VASP's_error_percent": {"HSE06": 9, "r²SCAN": 11, "PBEsol": 10}}, "VASP's_error_in_b_in_HSE06_percent": 13}}, "⁸⁹Y": {"I": "1/2", "γ/2π_MHz/T": -2.095, "natural_abundance_percent": 100.0, "tests_on_radicals": {"with pure d spin": "none", "with s-like spin": {"all_electron_a_in_HSE06_MHz": -782, "VASP's_error_percent": {"HSE06": 3, "r²SCAN": 4, "PBEsol": 3}}, "VASP's_error_in_b_in_HSE06_percent": 8}}, "¹⁷O": {"I": "5/2", "γ/2π_MHz/T": -5.774, "Q_barn": -0.0256, "natural_abundance_percent": 0.038, "tests_on_radicals": {"with s-like spin": {"all_electron_a_in_HSE06_MHz": -275, "VASP's_error_percent": {"HSE06": 3, "r²SCAN": 15, "PBEsol": 6}}, "with pure p spin": {"all_electron_a_in_HSE06_MHz": -58.8, "VASP's_error_percent": {"HSE06": 5, "r²SCAN": 69, "PBEsol": 19}}, "VASP's_error_in_b_in_HSE06_percent": 2}}, "¹⁷⁷Hf": {"I": "7/2", "γ/2π_MHz/T": 1.728, "Q_barn": 3.37, "natural_abundance_percent": 18.6, "tests_on_radicals": {"with pure d spin": "none", "with s-like spin": {"all_electron_a_in_HSE06_MHz": 511, "VASP's_error_percent": {"HSE06": 10, "r²SCAN": 10, "PBEsol": 12}}, "VASP's_error_in_b_in_HSE06_percent": -7}}}, "about_the_shells": "No symmetry was imposed on the runs. The approximate point group has those of the crystal's operations that keep the nearby atoms within 0.07 Å (0.2 Å in a flexible network, if its bonds match), and the main spins and their couplings within 15%, in HSE06 or on a mesh if one was run. Spins and tensors are averaged over it, since the supercell and its k-point often have less symmetry than the defect. Where they split like nuclei by more than that, the group found is too low. A shell is the nuclei of one element that lie about as far from the defect's middle and whose principal values match within about 5% of the largest, by symmetry or by chance. Its values are their mean, and its place, neighbours and axis are those of one of them. Only the defect's own atoms, those with the most spin and the most strongly coupled are given, and none that lies nearly as close to the defect's image in the next cell. The values are for one frozen structure, whose spin can be gathered on fewer atoms than ESR finds. A real centre that hops or tunnels between like distortions shows their average, and one on another of the host's sites may differ.", "approximate_point_group": "C1", "shells": [{"nucleus": "¹⁷⁵Lu", "count": 1, "role": "the defect's own", "place_Å": "-0.26 -1.16 1.35", "from_the_nearest_atom_with_the_most_spin_Å": 2.24, "neighbours": "7 O at 2.16 to 2.29 Å", "spin_on_each_atom": {"HSE06": -0.002, "DD-PBE0": -0.001, "r²SCAN": 0.009, "PBEsol": 0.012}, "spin_in_its_sphere_in_HSE06": {"s": -0.001, "p": -0.001, "d": -0.007, "f": 0.005}, "isotropic_a_MHz": {"HSE06": -31.7, "DD-PBE0": -31.4, "r²SCAN": -20.8, "PBEsol": -20.0}, "axial_b_MHz": {"HSE06": 1.34, "DD-PBE0": 1.31, "r²SCAN": 2.89, "PBEsol": 1.27}, "principal_values_in_HSE06_MHz": [-34.1, -32.0, -29.0], "axis_of_b_in_HSE06": "-0.58 -0.06 0.81"}, {"nucleus": "⁸⁹Y", "count": 1, "role": "the defect's own", "place_Å": "0.26 1.16 -1.35", "from_the_nearest_atom_with_the_most_spin_Å": 2.34, "neighbours": "7 O at 2.17 to 2.34 Å", "spin_on_each_atom": {"HSE06": -0.005, "DD-PBE0": -0.005, "r²SCAN": -0.006, "PBEsol": -0.005}, "spin_in_its_sphere_in_HSE06": {"s": -0.001, "p": -0.004, "d": -0.007}, "isotropic_a_MHz": {"HSE06": 4.01, "DD-PBE0": 3.9, "r²SCAN": 3.91, "PBEsol": 3.11}, "axial_b_MHz": {"HSE06": 0.15, "DD-PBE0": 0.14, "r²SCAN": 0.16, "PBEsol": 0.07}, "principal_values_in_HSE06_MHz": [4.3, 3.91, 3.81], "axis_of_b_in_HSE06": "0.37 -0.62 0.69"}, {"nucleus": "¹⁷O", "count": 1, "role": "the one with the most spin in HSE06", "place_Å": "1.12 0.48 0.72", "neighbours": "1 Hf at 2.10 Å, 1 Lu at 2.24 Å and 1 Y at 2.34 Å", "spin_on_each_atom": {"HSE06": 0.832, "DD-PBE0": 0.814, "r²SCAN": 0.704, "PBEsol": 0.524}, "spin_in_its_sphere_in_HSE06": {"s": 0.011, "p": 0.658}, "isotropic_a_MHz": {"HSE06": -42.2, "DD-PBE0": -39.9, "r²SCAN": -81.1, "PBEsol": -18.9}, "core's_part_of_a_in_HSE06_MHz": 103, "axial_b_MHz": {"HSE06": -122, "DD-PBE0": -120, "r²SCAN": -105, "PBEsol": -76.3}, "principal_values_in_HSE06_MHz": [-287, 80.2, 80.1], "axis_of_b_in_HSE06": "-0.47 0.76 0.44", "quadrupole_coupling_eQVzz/h_MHz": {"HSE06": -15.1, "DD-PBE0": -14.8, "r²SCAN": -12.8, "PBEsol": -8.94}, "η_in_HSE06": 0.19}, {"nucleus": "¹⁷O", "count": 1, "place_Å": "1.52 2.94 1.60", "from_the_nearest_atom_with_the_most_spin_Å": 2.65, "neighbours": "3 Hf at 2.05 to 2.16 Å", "spin_on_each_atom": {"HSE06": 0.083, "DD-PBE0": 0.089, "r²SCAN": 0.108, "PBEsol": 0.119}, "spin_in_its_sphere_in_HSE06": {"s": 0.003, "p": 0.075}, "isotropic_a_MHz": {"HSE06": -15.7, "DD-PBE0": -15.2, "r²SCAN": -20.4, "PBEsol": -9.84}, "core's_part_of_a_in_HSE06_MHz": 12.1, "axial_b_MHz": {"HSE06": -14.3, "DD-PBE0": -15.3, "r²SCAN": -17.9, "PBEsol": -18.5}, "principal_values_in_HSE06_MHz": [-44.4, -1.54, -1.1], "axis_of_b_in_HSE06": "0.41 0.91 0.04", "quadrupole_coupling_eQVzz/h_MHz": {"HSE06": -1.57, "DD-PBE0": -1.64, "r²SCAN": -1.81, "PBEsol": -1.78}, "η_in_HSE06": 0.71}, {"nucleus": "¹⁷⁷Hf", "count": 1, "place_Å": "2.89 1.60 0.88", "from_the_nearest_atom_with_the_most_spin_Å": 2.1, "neighbours": "7 O at 2.05 to 2.21 Å", "spin_on_each_atom": {"HSE06": -0.016, "DD-PBE0": -0.016, "r²SCAN": -0.017, "PBEsol": -0.012}, "spin_in_its_sphere_in_HSE06": {"s": -0.001, "p": -0.001, "d": -0.017}, "isotropic_a_MHz": {"HSE06": -21.3, "DD-PBE0": -20.8, "r²SCAN": -20.5, "PBEsol": -15.3}, "axial_b_MHz": {"HSE06": -0.81, "DD-PBE0": -0.78, "r²SCAN": -0.7, "PBEsol": -0.42}, "principal_values_in_HSE06_MHz": [-22.9, -21.0, -19.8], "axis_of_b_in_HSE06": "0.83 0.56 -0.09"}, {"nucleus": "¹⁷O", "count": 1, "place_Å": "1.66 -2.11 1.58", "from_the_nearest_atom_with_the_most_spin_Å": 2.78, "neighbours": "2 Hf at 2.00 to 2.09 Å and 1 Lu at 2.16 Å", "spin_on_each_atom": {"HSE06": 0.034, "DD-PBE0": 0.037, "r²SCAN": 0.052, "PBEsol": 0.064}, "spin_in_its_sphere_in_HSE06": {"s": 0.001, "p": 0.031}, "isotropic_a_MHz": {"HSE06": -7.41, "DD-PBE0": -7.38, "r²SCAN": -11.1, "PBEsol": -6.82}, "core's_part_of_a_in_HSE06_MHz": 4.93, "axial_b_MHz": {"HSE06": -6.07, "DD-PBE0": -6.57, "r²SCAN": -8.9, "PBEsol": -10.1}, "principal_values_in_HSE06_MHz": [-19.5, -1.4, -1.28], "axis_of_b_in_HSE06": "0.04 0.85 -0.53", "quadrupole_coupling_eQVzz/h_MHz": {"HSE06": 1.13, "DD-PBE0": 1.15, "r²SCAN": 1.28, "PBEsol": 1.28}, "η_in_HSE06": 0.28}, {"nucleus": "¹⁷O", "count": 1, "place_Å": "1.45 -0.53 -2.00", "from_the_nearest_atom_with_the_most_spin_Å": 2.92, "neighbours": "2 Hf at 1.99 to 2.11 Å and 1 Y at 2.17 Å", "spin_on_each_atom": {"HSE06": 0.025, "DD-PBE0": 0.026, "r²SCAN": 0.037, "PBEsol": 0.048}, "spin_in_its_sphere_in_HSE06": {"s": 0.001, "p": 0.023}, "isotropic_a_MHz": {"HSE06": -5.47, "DD-PBE0": -5.36, "r²SCAN": -7.61, "PBEsol": -4.3}, "core's_part_of_a_in_HSE06_MHz": 3.68, "axial_b_MHz": {"HSE06": -4.55, "DD-PBE0": -4.83, "r²SCAN": -6.41, "PBEsol": -7.41}, "principal_values_in_HSE06_MHz": [-14.6, -1.07, -0.77], "axis_of_b_in_HSE06": "-0.21 -0.03 0.98", "quadrupole_coupling_eQVzz/h_MHz": {"HSE06": -1.1, "DD-PBE0": -1.11, "r²SCAN": -1.19, "PBEsol": -1.13}, "η_in_HSE06": 0.49}, {"nucleus": "¹⁷⁷Hf", "count": 1, "place_Å": "-0.19 4.11 1.32", "from_the_nearest_atom_with_the_most_spin_Å": 3.91, "neighbours": "7 O at 2.04 to 2.26 Å", "spin_on_each_atom": {"HSE06": -0.001, "DD-PBE0": -0.001, "r²SCAN": -0.001, "PBEsol": -0.001}, "spin_in_its_sphere_in_HSE06": {"d": -0.001}, "isotropic_a_MHz": {"HSE06": -2.65, "DD-PBE0": -2.76, "r²SCAN": -3.76, "PBEsol": -3.73}, "axial_b_MHz": {"HSE06": -0.05, "DD-PBE0": -0.05, "r²SCAN": -0.07, "PBEsol": -0.07}, "principal_values_in_HSE06_MHz": [-2.75, -2.63, -2.56], "axis_of_b_in_HSE06": "0.80 -0.58 0.14"}], "agreement_between_methods": {"about": "Each is against HSE06. The overlap is 1 − Σ|s − s′|/Σ(|s| + |s′|) over all atoms, and is 1 where their spins are the same. The counts and the mean are over the shells above that have a principal value of 5 MHz or more in HSE06, and the mean is of the changes' sizes, in the principal value whose axis lies nearest to that of HSE06's largest. DD-PBE0 has nearly HSE06's share of exact exchange in this host, so their agreement is little test.", "DD-PBE0": {"overlap_of_the_atoms'_spins": 0.98, "shells_with_the_same_sign_of_a": "6 of 6", "same_strongest_shell": true, "mean_change_in_the_largest_principal_value_percent": 3}, "r²SCAN": {"overlap_of_the_atoms'_spins": 0.87, "shells_with_the_same_sign_of_a": "6 of 6", "same_strongest_shell": true, "mean_change_in_the_largest_principal_value_percent": 23}, "PBEsol": {"overlap_of_the_atoms'_spins": 0.7, "shells_with_the_same_sign_of_a": "6 of 6", "same_strongest_shell": true, "mean_change_in_the_largest_principal_value_percent": 27}}, "host_crystal": {"space_group": "P2_1/c", "primitive_cell_Å": ["5.1136 0.0000 -0.0068", "0.0000 5.1816 0.0000", "-0.8647 0.0000 5.2237"], "supercell_matrix": [[-1, 2, -1], [1, 2, 1], [2, -1, -1]], "nearest_image_Å": 12.4}, "run_times": ["a rough start in PBEsol or PBEsol+U, an HSE06 relaxation, and the couplings in HSE06 and then in the three other methods, in VASP (144 atoms): 11,624 s on 16 vCPUs (Intel Xeon)."]}